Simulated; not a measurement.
{"formula": "Pd5Si", "space_group": "Cm", "property": "plasma frequency and Fermi velocity", "method": {"name": "r²SCAN", "program": "The DFT code and BoltzTraP2 26.3.1", "known_error": "In our tests on 28 metals, its plasma frequencies missed the measured ones by 13% in the median and were mostly too high, most of all in the magnets Fe and FeSn, at 1.7 and 2.6 times the measured."}, "notes": ["BoltzTraP2 interpolated the bands from 1768 irreducible k-points. The sums over the Fermi surface are at 300 K, without spin–orbit coupling. The plasma frequency is Drude's, unscreened. All electrons are taken to have one mean free path λ, which isn't calculated. Correlations that make electrons heavier are left out."], "caution": "The crystal's structure or ground state is in some doubt; see the notes after the results.", "structure": {"cell": {"a": 8.92, "b": 4.21, "c": 5.393, "beta": 120.06}, "sites": [["Pd", "2a", 0, 0, 0], ["Pd", "2a", 0.0621, 0, 0.537], ["Pd", "2a", 0.3315, 0, 0.1029], ["Pd", "2a", 0.4029, 0, 0.6532], ["Pd", "2a", 0.6985, 0, 0.3325], ["Si", "2a", 0.6999, 0, 0.8006]], "relaxed_in": "r²SCAN", "starting_structure": "a calculated one from the Alexandria database"}, "values": {"plasma_frequency_eV": 5.32, "rms_fermi_velocity_1e5_m_per_s": 5.48, "resistivity_times_mean_free_path_1e-16_ohm_m2": 10.3, "lowest_plasma_frequency_eV": 4.77, "highest_plasma_frequency_eV": 5.64, "resistivity_times_mean_free_path_along_best_axis_1e-16_ohm_m2": 8.62, "resistivity_times_mean_free_path_along_worst_axis_1e-16_ohm_m2": 13.0}, "ground_state": {"method": "r²SCAN", "program": "dft", "energy_above_hull_meV_per_atom": 63, "magnetic_order": "none"}, "notes_on_the_results": {"notes": ["The plasma frequency is 5.64 eV along b, 5.52 at 24° from the normal to the ab plane and 4.77 at 3° from [10−1], with a root mean square of 5.32. On their own k-mesh, these sums have 0.53 states per eV and atom at the Fermi level.", "The resistivity times λ is 8.62 × 10⁻¹⁶ Ω m² along b, 10.3 at 13° from the normal to the ab plane and 13.0 at 13° from a, with a harmonic mean of 10.3.", "The remaining notes are on the crystal's structure and ground state.", "Another structure of this formula, one built by analogy with a form of Pd₅Ge, in space group C2/m, lies 54 meV per atom below the crystal."]}, "run_times": {"this_property": ["r²SCAN single point with band energies (6 atoms, 480 k-points, bands at 238 k-points): 40 s on 4 vCPUs (AMD EPYC).", "r²SCAN single point with band energies, 5 runs (6 atoms, 480 k-points): from 16 s to 22 s (both of those: bands at 884 k-points) on 16 vCPUs (AMD EPYC), summing to 90 s.", "BoltzTraP2, band interpolation and Boltzmann transport, 3 runs (6 atoms, 4 bands): from 9 s (238 irreducible k-points) to 19 s (1,768 irreducible k-points) on 4 vCPUs (AMD EPYC), summing to 37 s.", "Together these used 29 vCPU-minutes."]}}